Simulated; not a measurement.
{"formula": "CeYBr6", "space_group": "C2/m", "property": "relaxed structure and formation energy", "method": {"name": "r²SCAN+rVV10", "program": "dft", "known_error": "On layered crystals in our tests, it missed measured formation enthalpies by 0.08 eV per atom and volumes by 1.9% on average. Its competing phases and elements may have used any of our builds. Put on one zero, their energies agreed within 0.13 meV per atom in nine of ten, but about one magnetic run in fifty ended in another state."}, "notes": ["A learned potential took the relaxation's first steps, and DFT finished it. No distortion of lower symmetry was looked for, except any that an order of spins or orbitals brings, so the crystal may be unstable against one.", "The hull is built from a list of measured and predicted phases of these elements, in the same method. Most of those were relaxed by a learned potential and then loosely by DFT, which in a few left the potential's cell as it was.", "In our tests the cohesive energies of 22 transition metals missed by 0.4 eV per atom on average, and a compound carries its elements' errors in proportion.", "A label such as Br1 counts that element's sites, in the structure's order.", "The formation energy is relative to fcc Ce, hcp Y (ferromagnetic in r²SCAN+rVV10, unlike the real metal; the moments lower that metal by about 40 meV per Y atom) and solid Br₂.", "Our list of phases has no other structure of this formula, so none was compared.", "r²SCAN leaves the 4f electron of trivalent Ce at the Fermi level, which can make an insulator a metal. A partly filled 4f shell has several states in r²SCAN, and a calculation can end in one that is up to 0.1 eV per atom above the lowest.", "r²SCAN+rVV10 can choose the wrong magnetic order, or give one to a crystal that really has none.", "The moment on Ce is the spin alone, without the orbital moment, which opposes the spin and is usually larger."], "caution": "Some of these results are doubtful; see the notes after them.", "structure": {"cell": {"a": 7.07, "b": 11.692, "c": 7.057, "beta": 106.81}, "sites": [["Ce", "2a", 0, 0, 0], ["Y", "2d", 0, 0.5, 0.5], ["Br", "4i", 0.2493, 0, 0.7398], ["Br", "8j", 0.2364, 0.3347, 0.7433]], "relaxed_in": "r²SCAN+rVV10", "before_relaxation": {"source": "a calculated one from the Alexandria database", "space_group": "C2/m", "cell": {"a": 7.136, "b": 13.193, "c": 7.132, "beta": 106.62}, "sites": [["Ce", "2a", 0, 0, 0], ["Y", "2d", 0, 0.5, 0.5], ["Br", "4i", 0.2513, 0, 0.7426], ["Br", "8j", 0.2388, 0.3534, 0.7425]]}}, "values": {"formation_energy_eV_per_atom": -2.093, "energy_above_hull_meV_per_atom": 64, "cohesive_energy_eV_per_atom": 4.29, "band_gap_eV": 1.1, "gap_is_direct": true, "least_direct_gap_eV": 1.1, "density_g_per_cm3": 4.21, "volume_Å3_per_atom": 34.9, "magnetic_order": "ferromagnetic", "kind_of_order_is_decided_in_this_method": false, "net_moment_μB_per_formula_unit": 1.0, "dimensions_of_bonding": 2, "is_polar": false, "nearest_neighbours_Å": {"Y–Br": 2.78, "Ce–Br": 2.89}, "neighbours": {"Ce": "6 Br (2 at 2.89 and 4 at 2.92 Å) [CeBr₆ octahedron, angles 83 to 97°]", "Y": "6 Br (2 at 2.78 and 4 at 2.80 Å) [YBr₆ octahedron]", "Br1": "1 Y at 2.78 Å and 1 Ce at 2.89 Å", "Br2": "1 Y at 2.80 Å and 1 Ce at 2.92 Å"}, "lowest_mixture_of_other_formulas": [{"formula": "CeBr3", "space_group": "P6_3/m", "share_of_atoms": 0.5, "formation_energy_eV_per_atom": -2.185, "structure_is_from": "the Materials Project"}, {"formula": "YBr3", "space_group": "C2/m", "share_of_atoms": 0.5, "formation_energy_eV_per_atom": -2.13, "structure_is_from": "the Materials Project"}], "energy_above_that_mixture_meV_per_atom": 64}, "notes_on_the_results": {"notes": ["The lowest orders that were compared lie within 1 meV per magnetic atom of each other, so in this method the crystal would order only below about 10 K, if at all, unless other pairs of spins couple more strongly.", "Through its 6 Br, Ce shares edges with 2 Y, and corners with 2 Y. Through its 6 Br, Y shares edges with 2 Ce, and corners with 2 Ce.", "The strongest bonds, judged by their lengths, form layers, and the shortest contact between those is Br–Br at 3.91 Å.", "The magnetic order is undecided, since the lowest states are too close to rank with confidence.", "The band gap is direct, at the zone-boundary point k = (0, 1, 0.5). Both edges of the gap belong to the majority spin. The valence bands are as high at Γ, to within 0.01 eV. Here k is in the reciprocal axes of the conventional cell.", "Beside the open 4f shell of trivalent Ce, the gap in r²SCAN+rVV10 usually opens at the 4f levels, and one of this size was typically a third of HSE06's in our tests."]}, "run_times": {"relaxation_and_ground_state": ["The learned potential PET-MAD, first guess at the structure, which DFT may not use (8 atoms): 14 s on 4 vCPUs (AMD EPYC).", "r²SCAN+rVV10 single point, 10 runs (spin-polarised): from 15 s (8 atoms, 3×3×3 k-mesh, light settings) to 1.8 min (8 atoms, 30 k-points) on 4 vCPUs (AMD EPYC), summing to 11 min.", "r²SCAN+rVV10 single point, 2 runs (16 atoms, 32 k-points, spin-polarised, light settings): 98 s to 2.2 min each on 16 vCPUs (Intel Xeon).", "r²SCAN+rVV10 relaxation, 5 runs (spin-polarised): from 67 s (8 atoms, 64 k-points, 5 steps) to 1.7 min (8 atoms, 192 k-points, 2 steps) on 16 vCPUs, summing to 7.4 min.", "r²SCAN+rVV10 single point (8 atoms, 3×3×3 k-mesh, light settings): 4 s on 4 vCPUs (AMD EPYC).", "r²SCAN+rVV10 single point, 3 runs (16 atoms, spin-polarised, light settings): from 6 s to 14 s (both of those: 18 k-points) on 16 vCPUs, summing to 30 s.", "r²SCAN+rVV10 single point with band energies, 2 runs (8 atoms, 192 k-points, spin-polarised): 66 s (bands at 38 k-points) and 75 s (bands at 79 k-points) on 16 vCPUs (Intel Xeon).", "Together these used 4.5 vCPU-hours."]}}